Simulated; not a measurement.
{"material": "amorphous SiO₂/largely crystalline HfO₂ with an oxide layer of 50% Ba and 50% La, at 3.6×10¹⁴ cations/cm²", "family": "thinner and thicker dipole layers between amorphous silica and largely crystalline hafnia", "design": {"dopant": "La", "codopant": "Ba", "share": 50, "cations": 4}, "added_cations_1e14_per_cm2": {"Ba": 1.81, "La": 1.81}, "method": "Learned potentials made this structure. NEP89 quenched the two films, and PET-MAD relaxed them, and then, with every mass set to 25 u, melted the middle of the stack at 5000 K, held it at 3200 K for 4.5 ps, cooled it to 1400 K in 9 ps and then to 100 K, and relaxed it. r²SCAN at 500 eV (PAW, Γ point, dipole correction) then relaxed it for up to 12 steps, towards 0.12 eV/Å. Atoms tagged 0 stayed where the potentials put them, and those tagged 2 moved as one body. The undoped stacks' and crystalline oxides' values were calculated beforehand in the DFT code, with the same PAW files. A threshold shift is the vacuum step of a blank, which is the same stack with a layer of HfO₂, less this stack's. The blank's layer has as many cations as this one. What HSE06 adds to the blank is taken from a blank with eight. No cell was tested for whether bonds still join the silica to the hafnia.", "check_against_measurements": "At this dose the method failed its check. With La, Al and Y, mean shifts from the blank were 0.165 V off, where predicting no shift gives 0.166, though the three came out in the measured order. From the stack with no layer, which wasn't the check's zero, they were 0.05 V off. The measured values were interpolated or scaled from other doses, and the other elements and quantities are unchecked at this one. No measured shift was compared for Ba. Measured with La alone, in other stacks: −55 mV for each 10¹⁴/cm² (Suarez-Segovia et al., IEEE Electron Device Letters), and −0.35 V from a cap of unknown dose (Sato et al., VLSI Symposium 2008).", "limits": "There is no silicon channel, gate metal or fixed charge, and the layer was put at the interface by hand. The potentials have no explicit long-range electrostatics. PET-MAD's energies favour large dipoles more than r²SCAN's do, so it probably exaggerates differences between layers. The slab's free faces can set its gap. The melt's height is fixed by an assumed volume for each oxide, which the added thickness mostly repeats.", "note": "This is one small glass. Its step scatters from glass to glass by 0.6 to 1.2 V, depending on the layer, so only the mean of many is a prediction. A state's shares are as the DFT code divides it among the atoms, and another division would give other shares.", "zero_of_the_shifts": "The blank only adds HfO₂ to HfO₂, which should shift nothing, yet its vacuum step lies 0.21 ± 0.05 V from that of the stack with no layer, for an unknown cause. So the zero of these shifts is unsure by about that much, and those from the blank were mostly more negative than the measured ones.", "threshold_shift_of_all_cells_V": {"mean": -0.642, "standard_error": 0.069, "cells": 128, "mean_from_the_stack_with_no_layer": -0.429}, "r2SCAN": {"vacuum_step_hafnia_less_silica_eV": -1.548, "slab_gap_eV": 3.908, "highest_filled_state_shares": {"Si": 0.03, "O": 0.95, "Hf": 0.0, "Ba": 0.0, "La": 0.02}, "lowest_empty_state_shares": {"Si": 0.0, "O": 0.4, "Hf": 0.6, "Ba": 0.0, "La": 0.0}, "threshold_shift_V": 0.617, "largest_force_left_eV_per_angstrom": 0.094, "dopants": {"Ba": {"effective_coordination_number": 5.83, "oxygen_bond_angstrom": 2.774, "share_of_its_oxygens_on_Si": 0.69, "share_of_its_oxygens_on_Hf": 0.54}, "La": {"effective_coordination_number": 4.47, "oxygen_bond_angstrom": 2.388, "share_of_its_oxygens_on_Si": 0.67, "share_of_its_oxygens_on_Hf": 0.44}}, "Si_O_Si_bridges": 43, "oxygens_on_one_Si": 10, "O_O_bonds": 0}, "structure_from_the_learned_potentials": {"cell_angstrom": [10.5, 10.5, 28.0], "elements": "Si O Si O O Si Si O Si O O O O Si O Si O O O O Si O Si O O Si Si Si O O O O Si O O Si O O O Si O O O Si O Si O O O O O O O Si Si O O O O O O O Si Si Si O Si O O Si O O O Hf O O O Hf Hf O Hf O O O O O O O O O O Hf O O O Hf O O O Hf O O O O O Hf O O O Hf O Hf O Hf Hf O Hf O O O O O Hf Hf O Hf Hf O O O Hf O Hf Hf O O Hf O O O Hf O Hf Hf Ba O La O O La Ba O O", "tags": "000011000110111111111010000111101010110101001101010011001110000000001100122111212212122122211111112122112221221221221211122211112212211221222111111111111", "positions_angstrom": [[4.75, 7.036, 8.624], [2.42, 5.132, 5.878], [0.911, 1.338, 6.143], [9.968, 1.146, 5.374], [6.52, 9.615, 16.866], [7.186, 5.524, 9.285], [4.015, 5.354, 6.256], [6.361, 6.863, 8.834], [9.177, 10.267, 5.807], [10.068, 7.59, 9.604], [2.531, 1.582, 11.027], [8.077, 5.046, 7.977], [3.146, 4.332, 15.239], [4.015, 1.052, 10.744], [6.148, 4.454, 9.964], [1.241, 7.096, 12.857], [2.219, 4.127, 10.567], [7.633, 8.185, 15.148], [4.402, 0.896, 9.194], [1.94, 8.913, 9.533], [1.487, 4.8, 9.31], [4.184, 5.686, 7.865], [3.099, 8.601, 10.645], [8.884, 2.545, 8.089], [4.571, 6.675, 5.468], [6.017, 2.934, 6.231], [1.333, 4.062, 6.472], [8.207, 1.308, 10.824], [2.374, 7.85, 11.881], [6.114, 4.204, 12.672], [3.849, 9.95, 11.273], [9.097, 10.41, 7.447], [1.832, 2.925, 11.639], [2.568, 8.235, 5.487], [2.696, 3.24, 13.002], [8.727, 3.839, 7.116], [10.348, 6.614, 12.002], [6.973, 0.914, 9.768], [7.56, 3.459, 6.026], [9.788, 6.263, 10.499], [10.188, 4.301, 6.478], [7.796, 2.896, 11.099], [1.618, 2.688, 5.637], [0.97, 7.788, 8.84], [1.809, 6.376, 8.983], [6.874, 9.643, 15.15], [4.386, 8.223, 7.564], [0.309, 2.744, 12.036], [6.209, 0.022, 7.483], [9.544, 0.94, 9.914], [0.701, 8.116, 7.305], [10.209, 9.089, 5.286], [1.93, 5.71, 13.294], [1.998, 4.288, 14.076], [6.171, 10.5, 5.853], [0.667, 1.459, 7.743], [10.417, 4.948, 9.779], [8.39, 0.764, 12.296], [4.181, 7.552, 10.044], [5.818, 1.536, 5.391], [7.659, 10.104, 5.277], [1.819, 3.884, 7.993], [4.148, 8.184, 5.941], [5.887, 1.155, 8.592], [1.2, 8.951, 6.001], [4.926, 4.071, 5.838], [9.696, 1.158, 8.333], [5.078, 9.391, 5.351], [8.182, 6.003, 10.542], [6.253, 3.443, 11.287], [1.77, 10.483, 6.013], [5.759, 2.565, 7.802], [4.3, 7.93, 18.587], [4.328, 2.486, 22.299], [0.328, 9.489, 20.711], [6.666, 2.461, 17.013], [0.596, 3.806, 14.664], [5.528, 9.476, 18.629], [6.994, 7.736, 21.196], [3.245, 0.785, 15.431], [4.33, 5.984, 22.298], [3.185, 0.736, 22.721], [9.197, 9.482, 17.091], [5.627, 7.734, 22.668], [3.856, 2.824, 17.592], [0.33, 5.988, 20.71], [5.578, 9.488, 20.712], [6.695, 5.963, 16.978], [0.375, 4.235, 22.665], [8.104, 2.486, 20.907], [8.106, 5.986, 20.905], [2.444, 4.231, 17.108], [8.024, 4.005, 14.965], [1.359, 6.014, 17.016], [6.394, 4.227, 19.008], [5.519, 6.088, 18.568], [9.227, 2.405, 16.865], [9.498, 0.744, 18.812], [8.434, 4.236, 22.718], [0.022, 5.955, 18.561], [5.575, 2.487, 20.712], [3.186, 7.737, 22.72], [1.481, 0.765, 19.081], [1.47, 7.702, 19.092], [0.325, 2.485, 20.708], [9.58, 2.485, 22.295], [3.184, 4.236, 22.723], [5.585, 9.841, 14.252], [5.626, 4.235, 22.668], [9.582, 9.485, 22.299], [6.804, 0.718, 19.026], [9.579, 5.985, 22.296], [0.378, 0.737, 22.668], [8.044, 4.219, 16.914], [1.743, 4.236, 21.195], [2.856, 9.487, 20.908], [2.66, 0.896, 17.285], [5.578, 5.985, 20.711], [6.838, 7.77, 18.954], [9.193, 6.02, 16.84], [1.428, 4.229, 19.029], [8.436, 0.738, 22.723], [4.33, 9.486, 22.297], [6.993, 0.736, 21.197], [3.783, 5.599, 17.813], [0.17, 9.467, 18.576], [8.12, 7.679, 17.171], [1.753, 9.472, 17.191], [2.853, 2.487, 20.91], [2.857, 5.985, 20.908], [5.486, 2.371, 18.595], [5.626, 0.738, 22.67], [1.742, 0.735, 21.193], [2.716, 7.526, 17.351], [1.356, 2.444, 17.059], [8.105, 9.486, 20.914], [1.745, 7.736, 21.194], [4.295, 0.514, 18.446], [8.436, 7.733, 22.722], [0.377, 7.737, 22.666], [6.992, 4.236, 21.194], [9.353, 4.226, 18.636], [8.118, 0.768, 17.267], [0.028, 2.497, 18.589], [5.131, 2.504, 14.508], [5.118, 2.141, 11.374], [3.206, 9.342, 14.209], [3.69, 7.904, 15.746], [9.494, 7.696, 18.755], [9.409, 2.32, 13.856], [7.741, 6.08, 13.548], [7.841, 0.484, 15.204], [1.058, 8.144, 14.013]]}, "structure_after_r2SCAN": {"cell_angstrom": [10.5, 10.5, 28.0], "elements": "Si O Si O O Si Si O Si O O O O Si O Si O O O O Si O Si O O Si Si Si O O O O Si O O Si O O O Si O O O Si O Si O O O O O O O Si Si O O O O O O O Si Si Si O Si O O Si O O O Hf O O O Hf Hf O Hf O O O O O O O O O O Hf O O O Hf O O O Hf O O O O O Hf O O O Hf O Hf O Hf Hf O Hf O O O O O Hf Hf O Hf Hf O O O Hf O Hf Hf O O Hf O O O Hf O Hf Hf Ba O La O O La Ba O O", "tags": "000011000110111111111010000111101010110101001101010011001110000000001100122111212212122122211111112122112221221221221211122211112212211221222111111111111", "positions_angstrom": [[4.75, 7.036, 8.624], [2.42, 5.132, 5.878], [0.911, 1.338, 6.143], [9.968, 1.146, 5.374], [6.366, 9.592, 16.743], [7.172, 5.509, 9.267], [4.015, 5.354, 6.256], [6.361, 6.863, 8.834], [9.177, 10.267, 5.807], [10.055, 7.585, 9.58], [2.495, 1.566, 10.957], [8.077, 5.046, 7.977], [3.059, 4.301, 15.167], [3.983, 1.038, 10.704], [6.151, 4.411, 9.918], [1.173, 7.09, 12.812], [2.174, 4.119, 10.555], [7.5, 8.178, 15.033], [4.394, 0.872, 9.164], [1.934, 8.918, 9.518], [1.463, 4.801, 9.296], [4.184, 5.686, 7.865], [3.079, 8.589, 10.631], [8.884, 2.545, 8.089], [4.571, 6.675, 5.468], [6.017, 2.934, 6.231], [1.333, 4.062, 6.472], [8.194, 1.278, 10.826], [2.338, 7.841, 11.859], [6.004, 4.23, 12.606], [3.819, 9.942, 11.251], [9.097, 10.41, 7.447], [1.768, 2.888, 11.579], [2.568, 8.235, 5.487], [2.618, 3.219, 12.944], [8.727, 3.839, 7.116], [10.311, 6.58, 11.961], [6.959, 0.917, 9.771], [7.56, 3.459, 6.026], [9.759, 6.252, 10.459], [10.188, 4.301, 6.478], [7.753, 2.853, 11.173], [1.618, 2.688, 5.637], [0.97, 7.788, 8.84], [1.803, 6.376, 8.991], [6.739, 9.631, 15.04], [4.386, 8.223, 7.564], [0.248, 2.68, 11.958], [6.209, 0.022, 7.483], [9.525, 0.927, 9.908], [0.701, 8.116, 7.305], [10.209, 9.089, 5.286], [1.878, 5.717, 13.259], [1.918, 4.277, 14.0], [6.171, 10.5, 5.853], [0.667, 1.459, 7.743], [10.385, 4.942, 9.73], [8.376, 0.674, 12.273], [4.173, 7.54, 10.048], [5.818, 1.536, 5.391], [7.659, 10.104, 5.277], [1.819, 3.884, 7.993], [4.148, 8.184, 5.941], [5.887, 1.155, 8.592], [1.2, 8.951, 6.001], [4.926, 4.071, 5.838], [9.696, 1.158, 8.333], [5.078, 9.391, 5.351], [8.158, 5.985, 10.523], [6.207, 3.426, 11.259], [1.77, 10.483, 6.013], [5.759, 2.565, 7.802], [4.145, 7.904, 18.467], [4.151, 2.457, 22.179], [0.151, 9.46, 20.591], [6.502, 2.431, 16.9], [0.512, 3.798, 14.576], [5.372, 9.441, 18.512], [6.817, 7.707, 21.076], [3.088, 0.778, 15.321], [4.154, 5.956, 22.178], [3.008, 0.708, 22.601], [9.051, 9.46, 16.98], [5.45, 7.705, 22.548], [3.678, 2.794, 17.521], [0.153, 5.959, 20.59], [5.402, 9.459, 20.592], [6.538, 5.944, 16.86], [0.198, 4.207, 22.545], [7.927, 2.457, 20.787], [7.93, 5.957, 20.785], [2.289, 4.204, 17.006], [7.887, 3.975, 14.874], [1.203, 5.986, 16.891], [6.233, 4.199, 18.886], [5.359, 6.064, 18.448], [9.067, 2.379, 16.764], [9.336, 0.718, 18.711], [8.258, 4.207, 22.598], [-0.134, 5.934, 18.435], [5.399, 2.458, 20.592], [3.009, 7.708, 22.6], [1.321, 0.74, 18.964], [1.304, 7.67, 18.97], [0.148, 2.456, 20.588], [9.403, 2.456, 22.175], [3.007, 4.208, 22.603], [5.465, 9.843, 14.126], [5.449, 4.206, 22.548], [9.406, 9.456, 22.179], [6.644, 0.685, 18.914], [9.402, 5.956, 22.176], [0.201, 0.708, 22.548], [7.882, 4.193, 16.811], [1.566, 4.207, 21.075], [2.679, 9.458, 20.788], [2.503, 0.881, 17.171], [5.402, 5.956, 20.591], [6.683, 7.744, 18.835], [9.037, 5.997, 16.718], [1.263, 4.204, 18.913], [8.26, 0.709, 22.603], [4.153, 9.457, 22.177], [6.816, 0.707, 21.077], [3.619, 5.575, 17.716], [0.02, 9.441, 18.452], [7.968, 7.653, 17.058], [1.604, 9.448, 17.082], [2.676, 2.458, 20.79], [2.68, 5.956, 20.788], [5.325, 2.336, 18.477], [5.449, 0.709, 22.55], [1.566, 0.706, 21.073], [2.566, 7.497, 17.232], [1.192, 2.417, 16.943], [7.928, 9.458, 20.795], [1.568, 7.707, 21.074], [4.153, 0.473, 18.285], [8.259, 7.704, 22.602], [0.2, 7.708, 22.547], [6.815, 4.207, 21.074], [9.195, 4.204, 18.526], [7.962, 0.746, 17.17], [-0.131, 2.47, 18.472], [5.025, 2.496, 14.401], [5.079, 2.124, 11.342], [3.091, 9.33, 14.111], [3.572, 7.874, 15.65], [9.33, 7.671, 18.637], [9.326, 2.272, 13.801], [7.638, 6.078, 13.454], [7.698, 0.47, 15.111], [0.935, 8.164, 13.934]]}, "run_times": ["melt and quench of 2 cells with the learned potential PET-MAD, 64 runs (153 atoms): 1,863 to 4,908 s each on 4 vCPUs (AMD EPYC, Intel Xeon).", "r²SCAN relaxation, 128 runs (153 atoms): 119 to 816 s each on 16 vCPUs (AMD EPYC, Intel Xeon).", "HSE06 single point, 4 runs (153 atoms): 329 to 444 s each on 16 vCPUs (AMD EPYC)."]}